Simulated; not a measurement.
{"formula": "Y2CuSi3", "space_group": "Imm2", "property": "Bader charges", "method": {"name": "r²SCAN, with Bader's analysis of the density", "program": "our DFT code", "known_error": "In our tests on over 100 crystals, our DFT code's and VASP's mean charges of an element differed by 0.01 e in the median, and by about 0.3 e at most, in perchlorates, where our DFT code's match a calculation with all the electrons."}, "notes": ["Sites are numbered by element in the order of the structure's list, and are given only where an element's atoms differ by 0.05 e or more.", "A Bader charge is not an oxidation state: in a salt it's usually smaller, and in an alloy it also counts how the atoms share the space.", "Our own script averages the atoms' charges, and gives any maximum of the density on a bond between two like atoms of a non-metal or metalloid to those atoms.", "Electrons between the atoms, as in an electride, count as an atom's unless the density has a maximum there."], "values": {"mean_charges_e": {"Y": 1.66, "Cu": -0.83, "Si": -0.83}, "charges_of_unlike_sites_e": {"Si1": -0.81, "Si2": -0.64, "Si3": -1.05}, "mean_basin_volumes_Å3": {"Y": 15.5, "Cu": 18.1, "Si": 20.9}}, "structure": {"cell": {"a": 3.98, "b": 4.073, "c": 13.802}, "sites": [["Y", "2a", 0, 0, 0], ["Y", "2b", 0, 0.5, 0.2556], ["Cu", "2a", 0, 0, 0.5895], ["Si", "2a", 0, 0, 0.4261], ["Si", "2b", 0, 0.5, 0.6654], ["Si", "2b", 0, 0.5, 0.8335]], "relaxed_in": "r²SCAN", "starting_structure": "a guess, made by putting other elements into another crystal's structure, and relaxing or resizing it with learned potentials"}, "ground_state": {"method": "r²SCAN", "program": "our DFT code", "energy_above_hull_meV_per_atom": 31, "magnetic_order": "none"}, "notes_on_the_results": {"notes": ["The remaining notes are on the crystal's structure and ground state.", "The crystal lies 31 meV per atom above another structure of this formula, one from OQMD in space group Fmmm."]}, "run_times": {"this_property": ["Our DFT code, r²SCAN single point with Bader charges (6 atoms, 800 k-points): 43 s on 4 vCPUs (Intel Xeon)."]}}